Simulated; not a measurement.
{"fragment": "CC(O)CO", "formula": "C3O2", "face": "Ir(100)", "about": "Part of a network of reactions for the thermal atomic layer deposition of Ir on itself. The slab was cut from the crystal at rev-vdW-DF2's lattice (a = 3.859 Å), and is 7.7 Å thick, with its lowest 60% of atoms held. In rev-vdW-DF2 its surface energy is 22% above that of the lowest face that was tried, (111). In rev-vdW-DF2's tests of this slab with Cl, CO and an adatom, a finer k-mesh than the energies' moved an energy of adsorption by up to 0.009 eV (0.5%), a wider cell (where the site was the same) by 0.02 eV (0.9%), and more held layers by 0.06 eV (3.3%), where the percentages are of those energies' mean size. This face is as it was cut. A real clean Ir(100) takes on a denser, nearly hexagonal top layer, which many adsorbates undo, and which wasn't calculated.", "method": "Plane-wave PAW DFT. rev-vdW-DF2 made the structures and vibrations, from starts that learned potentials proposed, and r²SCAN+rVV10, optB88-vdW and RPBE are single points on those structures. optB88-vdW is close kin to rev-vdW-DF2, so their agreement shows little, and RPBE has no dispersion, so it binds large fragments too weakly. A star marks what is adsorbed. Each fragment is alone in its cell on a clean face, where a film that grows is crowded and rough. Energies are electronic, with no zero-point energy unless they say so. The slab is Ir80, with its lowest 48 atoms held, in a cell of 1.19 nm² by 25 Å, with a dipole correction. Its k-mesh is 2×2 shifted for structures and 3×3 shifted for energies, which are extrapolated from a Gaussian smearing of 0.2 eV. Each energy had a search for lower electronic states. rev-vdW-DF2's also tested for a magnet, and the other methods have spin only where it found one. Free molecules and solids were relaxed in rev-vdW-DF2 too, in cells and meshes of their own, and each method has one cutoff for them and the slab. Atoms count as bonded within 1.22 times the sum of their covalent radii plus 0.1 Å, and hollows of different stacking aren't told apart. Wavenumbers are with the slab held still, so by the reduced mass the stretch of a bond to one of its atoms is too low, by up to about half where that atom is much the lighter.", "search": "The learned potential PET-MAD relaxed 112 starts, which were made by docking it at random sites. It then tried 96 changes to the lowest. Another learned potential relaxed 144 more starts. DFT relaxed 5 of the proposed structures.", "known_errors": ["Against 9 binding energies of H, O and small molecules on Ru, Rh and Ir, derived from measurements, the mean absolute error was 0.33 eV (29% of the mean size) in rev-vdW-DF2, 0.49 (43%) in r²SCAN+rVV10, 0.33 (29%) in optB88-vdW and 0.29 (25%) in RPBE. In rev-vdW-DF2, all of them were too strong. RPBE's error is mostly that of NH₃ and two alkanes, which it binds too weakly or not at all. In rev-vdW-DF2, 7 differences between them of over 0.2 eV (0.61 on average) were 25% off, and 100% had the right sign. So rev-vdW-DF2 missed our pass mark (0.2 eV and 25%, with differences under 50% off and 85% right in sign). Trends between faces are barely tested. No measured case had a halogen, a precursor or a large ligand, or was on Mo or a compound.", "No measured case had B, Si, P, a bare cluster or a C–C scission, and the error in an energy of formation grows with each atom.", "A random 75 early fragments were searched again, about three times as hard and from another seed. In rev-vdW-DF2 that found a state over 0.1 eV lower (3% of a mean formation energy) in 6 of them, by at most 0.8 eV. The larger ones among them had had about 50 to 65 starts on PET-MAD, where later ones have 112."], "first_starts_that_became_something_else_on_PET-MAD": {"OCCCO*": 6, "CCO* + CO*": 1}, "formation_energy_eV": {"reaction": "3 CH4(g) + 2 H2O(g) → CC(O)CO* + 8 H2(g)", "rev-vdW-DF2": 4.44, "r²SCAN+rVV10": 4.97, "optB88-vdW": 4.4, "RPBE": 5.53, "range": "1.13 eV, 23% of their mean size (0.57 eV without RPBE)", "signs": "agree"}, "in_rev-vdW-DF2": {"bonded": "C to 4 Ir; C to 1 Ir", "bonds_to_the_slab_Å": {"C1–Ir(s)": [2.07, 2.15, 2.15, 2.29], "C4–Ir(s)": [2.06]}, "own_bonds_Å": {"C1–C2": 1.49, "C2–O3": 1.2, "C2–C4": 1.61, "C4–O5": 1.19}, "bader_charge_e": -0.58, "bader_charges_e": {"C1": -0.46, "C2": 1.05, "O3": -1.03, "C4": 0.89, "O5": -1.04}, "work_function_eV": {"clean": 5.81, "with_it": 6.32}, "d_band_centre_of_the_bonded_atoms_when_clean_eV": -2.02, "largest_move_of_a_slab_atom_Å": 0.15, "wavenumbers_cm-1": "48 56 123 242 272 286 327 389 489 658 659 672 974 1727 1767", "poses_and_their_eV_above_it_on_the_structures_mesh": [["C to 4 Ir; C to 1 Ir", 0.0], ["C to 2 Ir (×2); O to 1 Ir; C to 1 Ir", 0.16], ["C to 4 Ir; C to 2 Ir; O to 2 Ir", 0.26]], "structure_Å": "C1 0.00 0.00 1.04; C2 -0.36 0.36 2.45; O3 0.04 -0.02 3.51; C4 -1.48 1.48 2.20; O5 -2.10 2.09 3.02; Ir(s) -1.49 1.48 0.14; Ir(s) -1.43 -1.26 0.05; Ir(s) 1.26 1.43 0.05; Ir(s) 1.28 -1.28 0.05"}, "run_times": ["a search for a fragment's poses with the learned potential PET-MAD (85 atoms): 780 s on 16 vCPUs (AMD EPYC).", "relaxations with a learned potential, and not DFT (85 atoms): 29 s on one shared H100.", "rev-vdW-DF2 relaxation of a slab, 6 runs (80 to 85 atoms): 58 to 241 s each on 16 vCPUs (AMD EPYC, Intel Xeon).", "rev-vdW-DF2 single point on a slab, with a search for lower electronic states, 3 runs (80 to 85 atoms): 29 to 865 s each on 16 vCPUs (AMD EPYC, Intel Xeon).", "r²SCAN+rVV10 single point on a slab, with a search for lower electronic states, 2 runs (80 to 85 atoms): 193 to 406 s each on 16 vCPUs (AMD EPYC, Intel Xeon).", "optB88-vdW single point on a slab, with a search for lower electronic states, 2 runs (80 to 85 atoms): 49 to 81 s each on 16 vCPUs (AMD EPYC).", "RPBE single point on a slab, with a search for lower electronic states, 2 runs (80 to 85 atoms): 56 to 73 s each on 16 vCPUs (AMD EPYC).", "rev-vdW-DF2 force constants of an adsorbate by finite differences in the DFT code (85 atoms): 729 s on 16 vCPUs (AMD EPYC)."]}